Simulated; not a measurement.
{"formula": "ZnInGaTeS3", "space_group": "P1", "property": "electric field gradients and quadrupole couplings", "method": {"name": "r²SCAN+rVV10", "program": "dft", "known_error": "In our tests on 74 crystals, 83 quadrupole couplings of various elements lay typically 10% from the measured ones, and within 25% four times in five, though small ones can be far off."}, "notes": ["The gradients are for atoms at rest. Vzz is the tensor's principal value of largest size. A coupling is the size of eQVzz/h, for the isotope's tabulated quadrupole moment Q (Stone, IAEA, INDC(NDS)-0833, 2021). A site's number counts its element's sites in the structure's order.", "Spin–orbit coupling is left out, which can move the gradients at and beside In and Te. In our tests it moved some heavy elements' by next to nothing, and Bi's in Bi₂Se₃ by over half.", "The remaining notes are on the crystal's structure and ground state.", "The gap in r²SCAN+rVV10 is typically 20 to 30% too narrow, by our tests."], "structure": {"cell": {"a": 5.664, "b": 5.676, "c": 6.558, "alpha": 113.24, "beta": 113.09, "gamma": 92.3}, "sites": [["Zn", "1a", 0, 0, 0], ["In", "1a", 0.4849, 0.5231, 0.0073], ["Ga", "1a", 0.2627, 0.7867, 0.5229], ["Te", "1a", 0.8796, 0.3762, 0.3075], ["S", "1a", 0.116, 0.1196, 0.7438], ["S", "1a", 0.3606, 0.9047, 0.2647], ["S", "1a", 0.6156, 0.6595, 0.743]], "relaxed_in": "r²SCAN+rVV10", "starting_structure": "a calculated one from the Open Quantum Materials Database"}, "values": {"sites": {"Zn": {"Vzz_1e21_V_per_m2": 1.22, "asymmetry": 0.37, "isotope": "67Zn", "quadrupole_coupling_size_MHz": 3.6, "highest_NQR_line_MHz": 1.05}, "In": {"Vzz_1e21_V_per_m2": -3.11, "asymmetry": 0.04, "isotope": "115In", "quadrupole_coupling_size_MHz": 58.1, "highest_NQR_line_MHz": 9.68}, "Ga": {"Vzz_1e21_V_per_m2": 0.92, "asymmetry": 0.64, "Vzz_axis": "at 87° to its shortest bond (to S)", "isotope": "69Ga", "quadrupole_coupling_size_MHz": 3.81, "highest_NQR_line_MHz": 2.03}, "Te": {"Vzz_1e21_V_per_m2": -29.1, "asymmetry": 0.46}, "S1": {"Vzz_1e21_V_per_m2": -9.69, "asymmetry": 0.4, "isotope": "33S", "quadrupole_coupling_size_MHz": 16.3, "highest_NQR_line_MHz": 8.34}, "S2": {"Vzz_1e21_V_per_m2": -9.46, "asymmetry": 0.45, "isotope": "33S", "quadrupole_coupling_size_MHz": 15.9, "highest_NQR_line_MHz": 8.2}, "S3": {"Vzz_1e21_V_per_m2": -10.1, "asymmetry": 0.39, "isotope": "33S", "quadrupole_coupling_size_MHz": 16.9, "highest_NQR_line_MHz": 8.69}}}, "ground_state": {"method": "r²SCAN+rVV10", "program": "dft", "energy_above_hull_meV_per_atom": 49, "magnetic_order": "none"}, "notes_on_the_results": {"notes": ["By Löwdin's projections, Ga's p orbital along the axis of Vzz holds 0.61 electrons, and the two across it 0.57 each on average. These counts move charge from anions to cations, so they compare only between sites with like neighbours, and to about 0.03 electron. In our tests an imbalance of under 0.2 electron followed the gradient poorly."]}, "run_times": {"this_property": ["r²SCAN+rVV10 single point with electric field gradients (7 atoms, 294 k-points): 13 s on 16 vCPUs (AMD EPYC).", "r²SCAN+rVV10 single point (7 atoms, 294 k-points): 22 s on 16 vCPUs (AMD EPYC).", "Together these used 9.3 vCPU-minutes."]}}